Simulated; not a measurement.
{"formula": "CaZnCo2F8", "space_group": "Cmmm", "property": "Raman spectrum", "method": {"name": "harmonic modes at Γ, from force constants by displacements in r²SCAN+U, and Raman tensors by perturbation theory in PBEsol, with Placzek's formula for a powder's areas at 532 nm and 300 K, off resonance", "program": "The DFT code, with our own scripts for the modes, their symmetries and their areas", "known_error": "In our tests on 11 magnets with a gap, ten of them with a U, half of 62 measured Raman lines were met within 1.2%, and nine in ten within 3.8%."}, "notes": ["Strongest means of largest area. Widths aren't calculated, and a narrow line may stand taller.", "At third order the DFT code takes a magnet only in a GGA without a U, whose gap is usually far too narrow, and the response may then be several times too large.", "Only a few kinds of bond are examined in naming a mode's motion, so it may also stretch others.", "The magnetic order has less symmetry than the atoms, and the modes are averaged over its domains, so any splitting that it causes is left out.", "Scattering by magnons is left out.", "The remaining notes are on the crystal's structure and ground state.", "In our tests on five chlorides and bromides, the gap in r²SCAN with a U was up to 1.5 eV too narrow. We have tested no fluoride, whose gap may be several eV too narrow.", "r²SCAN+U can choose the wrong magnetic order, or give one to a crystal that really has none."], "caution": "Some of these results are doubtful; see the notes after them.", "structure": {"cell": {"a": 6.764, "b": 6.857, "c": 6.523}, "sites": [["Ca", "2a", 0, 0, 0], ["Zn", "2d", 0, 0, 0.5], ["Co", "4l", 0, 0.5, 0.2588], ["F", "4i", 0, 0.3212, 0], ["F", "4j", 0, 0.3027, 0.5], ["F", "8o", 0.2025, 0, 0.2707]], "relaxed_in": "r²SCAN+U (U = 2.3 eV on Co)", "starting_structure": "a calculated one from the Alexandria database"}, "values": {"lines_allowed_by_symmetry": 15, "strongest_line_cm-1": null, "strongest_line_percent_of_area": null, "strongest_line_efficiency_1e-9_per_cm_per_sr": null, "total_efficiency_1e-9_per_cm_per_sr": null, "lines": [{"frequency_cm-1": 39, "symmetry": "B1g", "area_percent_of_strongest": null, "kinetic_energy_and_motion": "F 100%"}, {"frequency_cm-1": 135, "symmetry": "B3g", "area_percent_of_strongest": null, "kinetic_energy_and_motion": "Co 78%, F 22%"}, {"frequency_cm-1": 150, "symmetry": "B3g", "area_percent_of_strongest": null, "kinetic_energy_and_motion": "F 87%"}, {"frequency_cm-1": 151, "symmetry": "B1g", "area_percent_of_strongest": null, "kinetic_energy_and_motion": "F 100%"}, {"frequency_cm-1": 184, "symmetry": "B2g", "area_percent_of_strongest": null, "kinetic_energy_and_motion": "Co 77%, F 23%"}, {"frequency_cm-1": 229, "symmetry": "B3g", "area_percent_of_strongest": null, "kinetic_energy_and_motion": "F 99%; stretches Co–F"}, {"frequency_cm-1": 238, "symmetry": "B1g", "area_percent_of_strongest": null, "kinetic_energy_and_motion": "F 100%"}, {"frequency_cm-1": 267, "symmetry": "Ag", "area_percent_of_strongest": null, "kinetic_energy_and_motion": "Co 87%"}, {"frequency_cm-1": 275, "symmetry": "B2g", "area_percent_of_strongest": null, "kinetic_energy_and_motion": "F 97%"}, {"frequency_cm-1": 305, "symmetry": "B3g", "area_percent_of_strongest": null, "kinetic_energy_and_motion": "F 92%; stretches Co–F"}, {"frequency_cm-1": 323, "symmetry": "Ag", "area_percent_of_strongest": null, "kinetic_energy_and_motion": "F 100%; stretches Zn–F and Co–F"}, {"frequency_cm-1": 391, "symmetry": "B2g", "area_percent_of_strongest": null, "kinetic_energy_and_motion": "F 80%, Co 20%; stretches Co–F"}, {"frequency_cm-1": 395, "symmetry": "Ag", "area_percent_of_strongest": null, "kinetic_energy_and_motion": "F 93%"}, {"frequency_cm-1": 463, "symmetry": "Ag", "area_percent_of_strongest": null, "kinetic_energy_and_motion": "F 94%; stretches Co–F"}, {"frequency_cm-1": 502, "symmetry": "Ag", "area_percent_of_strongest": null, "kinetic_energy_and_motion": "F 100%; stretches Co–F"}], "optical_modes_by_where_symmetry_allows_them": {"Raman": "5Ag + 3B1g + 3B2g + 4B3g", "infrared": "6B1u + 5B2u + 6B3u", "neither Raman nor infrared": "Au"}, "mean_electronic_permittivity_in_PBEsol": null}, "ground_state": {"method": "r²SCAN+U", "program": "dft", "energy_above_hull_meV_per_atom": 37, "magnetic_order": "antiferromagnetic"}, "notes_on_the_results": {"notes": ["Those differ slightly, which adds to the error of any difference between the runs, and can by itself fail a check.", "The program's own bound on the numerical error of the Raman tensors, in PBEsol, stayed over a quarter of their largest entry on the meshes that were tried. That happens where the bands are light and the gap is narrow, and here the gap on the k-mesh is about 0.4 eV. So the lines' areas, the permittivity and any longitudinal frequency are unsettled, and nothing that rests on them counts as a value.", "Its lines under 50 cm⁻¹ aren't counted among the strongest, in the shares or in the efficiencies. They lie close to the laser's own line, and their areas go nearly as the inverse square of an unsure frequency. As calculated, and in percent of the strongest line above 50 cm⁻¹, the area is 3 at 39 cm⁻¹.", "By the unsettled areas, the line of largest area above 50 cm⁻¹, at 151 cm⁻¹ and of symmetry B1g, has an efficiency of 126 × 10⁻⁹ per cm and steradian, and 50% of the area of all the lines above 50 cm⁻¹. Together, they have 253 × 10⁻⁹ per cm and steradian.", "For the three strongest lines above 50 cm⁻¹ by the unsettled areas, the sites with at least 15% of the kinetic energy are: F1 (59%), F2 (22%) and F3 (18%) in the B1g line at 151 cm⁻¹; F1 (68%) and F2 (30%) in the B3g line at 229 cm⁻¹; F2 (61%) and F3 (39%) in the Ag line at 323 cm⁻¹. An element's sites are numbered in the structure's order.", "The Raman tensors hadn't settled with the k-points and the real-space grids. The DFT code bounds their error by 50% of the largest entry, and a strength goes as their square.", "With a least direct gap of only 0.45 eV in PBEsol, the Raman strengths are rough, and in our test a gap of 1.2 eV gave ZnO the wrong strongest line. They grow fast as a gap narrows, so any error in the gap shows in them, and a laser of 2.33 eV that is near the real gap, or above it, gives other strengths, by resonance.", "A separate calculation of its harmonic spectrum, by frozen waves, found no imaginary mode at its own wavevectors."]}, "run_times": {"this_property": ["r²SCAN+U finite-difference Γ-point phonons with their ground state (24 atoms, 32 k-points, spin-polarised): 9.3 min on 16 vCPUs (Intel Xeon).", "PBEsol single point (24 atoms, 32 k-points, spin-polarised): 16 s on 4 vCPUs (Intel Xeon).", "PBEsol DFPT Raman tensors and χ⁽²⁾ with their ground state, 2 runs (24 atoms, spin-polarised): 42 min (45 k-points, 96-point k-mesh for the field's response in a reduced basis) and 75 min (112 k-points, 128-point k-mesh for the field's response in a reduced basis) on 16 vCPUs (Intel Xeon).", "PBEsol single point (24 atoms, 32 k-points, spin-polarised): 33 s on 4 vCPUs (Intel Xeon).", "PBEsol single point (24 atoms, 120 k-points, spin-polarised): 33 s on 16 vCPUs (Intel Xeon).", "PBEsol single point with band energies, 2 runs (24 atoms, 120 k-points, spin-polarised): 22 s (bands at 29 k-points) and 86 s (bands at 133 k-points) on 16 vCPUs.", "Together these used 34 vCPU-hours."]}}